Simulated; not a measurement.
{"formula": "Ti6ZnAl", "space_group": "P4/mmm", "property": "electric field gradients and quadrupole couplings", "method": {"name": "r²SCAN", "program": "dft", "known_error": "In our tests on 74 crystals, none a known magnet or with a U, 83 quadrupole couplings lay typically 10% from the measured ones, but small ones can be far off, and in four salts with nearly degenerate d orbitals Fe's Mössbauer splittings were mostly 1.6 to 3 times too large."}, "notes": ["The gradients are for atoms at rest. Vzz is the tensor's principal value of largest size. A coupling is the size of eQVzz/h, for the isotope's tabulated quadrupole moment Q (Stone, IAEA, INDC(NDS)-0833, 2021). A site's number counts its element's sites in the structure's order.", "The gradients are those of the magnetic state, whose order, uneven filling of the orbitals or slight distortion can give a site a gradient or an asymmetry that the structure's symmetry forbids. Where it makes a site's atoms differ, the largest is given. An NQR line leaves out the hyperfine field of that order, which would split it.", "The remaining notes are on the crystal's structure and ground state.", "r²SCAN can give a metal moments that are too large, or that the real one lacks, and can choose the wrong order."], "caution": "Some of these results are doubtful; see the notes after them.", "values": {"sites": {"Ti1": {"Vzz_1e21_V_per_m2": -0.99, "asymmetry": 0.0, "isotope": "49Ti", "quadrupole_coupling_size_MHz": 5.94, "highest_NQR_line_MHz": 1.27}, "Ti2": {"Vzz_1e21_V_per_m2": -1.8, "asymmetry": 0.0, "isotope": "49Ti", "quadrupole_coupling_size_MHz": 10.8, "highest_NQR_line_MHz": 2.3}, "Ti3": {"Vzz_1e21_V_per_m2": -1.33, "asymmetry": 0.6, "isotope": "49Ti", "quadrupole_coupling_size_MHz": 7.94, "highest_NQR_line_MHz": 1.64}, "Zn": {"Vzz_1e21_V_per_m2": 0.09, "asymmetry": 0.0, "isotope": "67Zn", "quadrupole_coupling_size_MHz": 0.271, "highest_NQR_line_MHz": 0.081}, "Al": {"Vzz_1e21_V_per_m2": -0.28, "asymmetry": 0.0, "Vzz_axis": "along c", "isotope": "27Al", "quadrupole_coupling_size_MHz": 0.983, "highest_NQR_line_MHz": 0.295}}}, "structure": {"cell": {"a": 4.041, "c": 8.023}, "sites": [["Ti", "1a", 0, 0, 0], ["Ti", "1b", 0, 0, 0.5], ["Ti", "4i", 0, 0.5, 0.2491], ["Zn", "1c", 0.5, 0.5, 0], ["Al", "1d", 0.5, 0.5, 0.5]], "relaxed_in": "r²SCAN", "starting_structure": "a calculated one from the Alexandria database"}, "ground_state": {"method": "r²SCAN", "program": "dft", "energy_above_hull_meV_per_atom": 20, "magnetic_order": "antiferromagnetic"}, "notes_on_the_results": {"notes": ["By Löwdin's projections, Al's p orbital along the axis of Vzz holds 0.99 electrons, and the two across it 0.94 each on average. These counts move charge from anions to cations, so they compare only between sites with like neighbours, and to about 0.03 electron. In our tests an imbalance of under 0.2 electron followed the gradient poorly.", "At Ti1, Ti2, Ti3 and Zn, a coarser mesh of k-points may change the gradient by up to a quarter, or by 0.04 × 10²¹ V/m² where it is small."]}, "run_times": {"this_property": ["r²SCAN single point with electric field gradients, 2 runs (8 atoms, spin-polarised): 70 s (1,440 k-points) and 90 s (2,800 k-points) on 16 vCPUs (AMD EPYC).", "r²SCAN single point (8 atoms, 648 k-points, spin-polarised): 1.8 min on 4 vCPUs (AMD EPYC).", "Together these used 50 vCPU-minutes."]}}